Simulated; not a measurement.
{"formula": "V2O3", "space_group": "R-3c", "property": "the elastic constants, and the bulk, shear and Young's moduli", "method": {"name": "small strains, starting from the crystal as relaxed in PBE+D3", "program": "our DFT code", "run_in": "PBE+D3", "as_run": ["Our DFT code strained the relaxed crystal, in PBE+D3."], "in_general": "The cell is strained slightly along each independent direction, its atoms are relaxed, and the elastic constants are read from the stresses, in the ground state's own method and magnetic order. The moduli are Hill's means for a dense polycrystal at 0 K. They say how a perfect crystal gives at first, and nothing of when it yields or breaks. Our DFT code, VASP or ABINIT gives the forces and stresses, and our own scripts fit the constants to them. Outside our DFT code they also relax the atoms, and they correct VASP's stress for its cutoff.", "caveats": ["The ground state's runs didn't search the filling of the open d or f shell, so a state of lower energy, perhaps with a gap, may have been missed."]}, "notes": ["Our DFT code strained the relaxed crystal, in PBE+D3."], "values": {"bulk_modulus_in_GPa": 216, "shear_modulus_in_GPa": 99, "Young's_modulus_in_GPa": 257}, "structure": {"cell": {"a": 4.845, "c": 14.219}, "sites": [["V", "12c", 0, 0, 0.1578], ["O", "18e", 0.3223, 0, 0.25]], "relaxed_in": "PBE+D3", "starting_structure": "a measured one from the Crystallography Open Database"}, "notes_on_the_results": {"notes": ["Elastic constants in GPa (atoms relaxed under strains of about 2%, x along a and y in the plane of a and b, averaged over magnetic domains): C₁₁ = 306, C₁₂ = 135, C₁₃ = 180, C₃₃ = 358, C₄₄ = 138, C₁₄ = −19.6.", "A polycrystal, by Hill's mean: bulk modulus 216 GPa, shear modulus 98.8 GPa, Young's modulus 257 GPa, Poisson's ratio 0.30."]}, "run_times": {"this_calculation": ["Our DFT code, PBE+D3 relaxation in a fixed cell for the elastic constants, 9 runs (20 atoms, 770 k-points, spin-polarised): from 2.0 min to 20 min (both of those: 6 steps) on 16 vCPUs (Intel Xeon), summing to 78 min."]}}